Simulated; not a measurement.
{"formula": "MgCdS2", "space_group": "P1", "property": "elastic stiffness", "method": {"name": "r²SCAN, from the stresses under strains of about 1% with the atoms relaxed, at 0 K", "program": "dft", "known_error": "In our tests of r²SCAN on semiconductors and insulators without moments, the bulk modulus was typically 6% from the measured one (167 crystals), and the shear modulus 4%, mostly too high (57)."}, "notes": ["The constants are the independent ones, in Voigt's notation, with x along a and y in the plane of a and b.", "The first three moduli are a polycrystal's, as Hill's means of Reuss's and Voigt's bounds, and they give the sound speeds and the Debye temperature. The hydrostatic bulk modulus is a single crystal's, in the limit of zero pressure. The minimum conductivity is Cahill's estimate of what vibrations alone would carry in the same solid fully disordered, at high temperature, and isn't the crystal's.", "An elastically stable crystal can still have unstable vibrations.", "The remaining notes are on the crystal's structure and ground state.", "The gap in r²SCAN is typically 20 to 30% too narrow, by our tests."], "caution": "The crystal's structure or ground state is in some doubt; see the notes after the results.", "structure": {"cell": {"a": 3.907, "b": 6.329, "c": 7.773, "alpha": 89.49, "beta": 76.39, "gamma": 89.11}, "sites": [["Mg", "1a", 0, 0, 0], ["Mg", "1a", 0.4588, 0.4133, 0.7128], ["Cd", "1a", 0.3243, 0.4967, 0.2467], ["Cd", "1a", 0.8779, 0.9135, 0.5434], ["S", "1a", 0.0435, 0.3019, 0.5366], ["S", "1a", 0.2883, 0.7873, 0.7396], ["S", "1a", 0.4893, 0.2387, 0.9952], ["S", "1a", 0.8219, 0.7585, 0.25]], "relaxed_in": "r²SCAN", "starting_structure": "a calculated one from the Alexandria database"}, "values": {"bulk_modulus_GPa": 57.6, "shear_modulus_GPa": 18.9, "young_modulus_GPa": 51.0, "poisson_ratio": 0.35, "elastically_stable": true, "elastic_constants_GPa": {"C11": 86.4, "C12": 38.3, "C13": 34.4, "C22": 94.4, "C23": 51.8, "C33": 92.8, "C44": 24.6, "C55": 10.4, "C66": 19.0, "C14": 0.1, "C15": -0.4, "C16": -0.1, "C24": 2.0, "C25": 3.6, "C26": 1.5, "C34": 1.9, "C35": -5.9, "C36": 2.2, "C45": 0.9, "C46": 3.9, "C56": -0.7}, "density_g_per_cm3": 3.57, "hydrostatic_bulk_modulus_GPa": 57.1, "bulk_modulus_bounds_GPa": [57.1, 58.1], "shear_modulus_bounds_GPa": [17.0, 20.7], "universal_anisotropy_index": 1.1, "bulk_over_shear_modulus": 3.05, "young_moduli_along_x_y_z_GPa": [68.0, 56.3, 56.2], "linear_compressibilities_along_x_y_z_per_TPa": [7.34, 4.41, 5.76], "longitudinal_sound_speed_km_per_s": 4.81, "transverse_sound_speed_km_per_s": 2.3, "mean_sound_speed_km_per_s": 2.58, "debye_temperature_K": 269, "minimum_lattice_thermal_conductivity_W_per_m_K": 0.64}, "ground_state": {"method": "r²SCAN", "program": "dft", "energy_above_hull_meV_per_atom": 76, "magnetic_order": "none"}, "notes_on_the_results": {"notes": ["The remaining notes are on the crystal's structure and ground state.", "Another structure of this formula, one built by analogy in space group P-4m2, lies 59 meV per atom below the crystal."]}, "run_times": {"this_property": ["r²SCAN relaxation in a fixed cell for the elastic constants, 13 runs (8 atoms, 108 k-points): from 8 s to 26 s (both of those: 4 steps) on 16 vCPUs, summing to 3.1 min."]}}